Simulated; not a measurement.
{"formula": "LiNd4AuO8", "space_group": "Cmmm", "property": "effective masses", "method": {"name": "r²SCAN without spin–orbit coupling or phonons, as the bare bands' conductivity masses, averaged over each edge's carriers at 300 K", "program": "Our DFT code and BoltzTraP2 26.3.1", "known_error": "We have no test on the edges of a gap that may lie between d levels, whose masses depend strongly on the functional."}, "notes": ["A carrier's mass is the harmonic mean over directions.", "The distance to the next band is the least at one k-point, among the states within 0.1 eV of the edge.", "Real 4f levels, which are left out, can lie within the gap, and then take the place of a band edge.", "Values are capped at 50 mₑ. A heavier mass is only rough, and the interpolation's noise can make it far too light.", "Coordinates of k are in the reciprocal axes of the conventional cell.", "The remaining notes are on the crystal's structure and ground state.", "Nd is calculated as trivalent, with its 4f electrons held in the core, so their moment and levels are left out. Its PAW file is pslibrary's, regenerated with an added f projector that was set by agreement with VASP.", "The gap in r²SCAN is usually too narrow, but the 4f levels that are left out, above all Pr's and Tb's, can really lie inside a wide gap, and make the real one narrower still.", "The ground state's values with spin–orbit coupling are our DFT code's without it, plus the changes that VASP finds in r²SCAN, since our DFT code can't add it with our PAW files that hold 4f electrons in the core."], "structure": {"cell": {"a": 5.677, "b": 12.179, "c": 5.677}, "sites": [["Li", "2a", 0, 0, 0], ["Nd", "4i", 0, 0.3503, 0], ["Nd", "4j", 0, 0.1502, 0.5], ["Au", "2c", 0.5, 0, 0.5], ["O", "8m", 0.25, 0.25, 0.2494], ["O", "8o", 0.2504, 0, 0.2506]], "relaxed_in": "r²SCAN", "starting_structure": "a calculated one, made by putting other elements into a structure from the Materials Project or the Crystallography Open Database and relaxing it with the learned potential PET-OMat"}, "values": {"electron_mass_mₑ": 1.3, "electron_masses_by_direction_mₑ": {"along a": 0.87, "along c": 0.87, "along b": "over 50"}, "electron_density_of_states_mass_mₑ": 3.2, "effective_density_of_conduction_states_at_300_K_per_cm3": 1.5e+20, "conduction_bottom_at": "zone-boundary point k = (0.5, 0.5, 0.5)", "distance_to_the_next_conduction_band_eV": 2.77, "hole_mass_mₑ": 2.9, "hole_masses_by_direction_mₑ": {"along c": 1.8, "along a": 2.1, "along b": "over 50"}, "hole_density_of_states_mass_mₑ": 5.3, "effective_density_of_valence_states_at_300_K_per_cm3": 3.1e+20, "valence_top_at": "zone-boundary point k = (0.5, 0.5, 0.5)", "distance_to_the_next_valence_band_eV": 0.1}, "ground_state": {"method": "r²SCAN", "program": "our DFT code", "energy_above_hull_meV_per_atom": 0, "magnetic_order_without_4f_moments": "none"}, "notes_on_the_results": {"notes": ["Electrons, whose edge lies at the zone-boundary point k = (0.5, 0.5, 0.5): 0.87 mₑ along a, 0.87 along c and 1200 along b, with a harmonic mean of 1.31. Their density-of-states mass, with all bands and valleys, is 3.24 mₑ. At the edge's own wavevector, the next band lies 2.97 eV higher. Among the states within 0.1 eV of the edge, that vertical distance falls to about 2.77 eV.", "Holes, whose edge lies at the zone-boundary point k = (0.5, 0.5, 0.5): 1.81 mₑ along c, 2.07 along a and 250 along b, with a harmonic mean of 2.88. Their density-of-states mass, with all bands and valleys, is 5.34 mₑ. At the edge's own wavevector, the next band lies 0.29 eV lower. Among the states within 0.1 eV of the edge, that vertical distance falls to about 0.10 eV."]}, "run_times": {"this_property": ["Our DFT code, r²SCAN single point with band energies, 2 runs (14 atoms, 48 k-points): 10 s (bands at 1 k-point) and 18 s (bands at 60 k-points) on 4 vCPUs (Intel Xeon).", "Our DFT code, r²SCAN single point with band energies, 4 runs (14 atoms, 48 k-points): from 14 s to 22 s (both of those: bands at 320 k-points) on 16 vCPUs (Intel Xeon), summing to 68 s.", "BoltzTraP2, band interpolation and Boltzmann transport (14 atoms, 5 bands, 520 irreducible k-points): 5 s on 4 vCPUs (AMD EPYC).", "Together these used 20 vCPU-minutes."]}}